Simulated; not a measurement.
{"formula": "Ba2CuUO6", "space_group": "I4/mmm", "property": "infrared spectrum", "method": {"name": "r²SCAN, from the harmonic vibrations at Γ and the Born charges, with those charges from Berry phases, and with the electronic permittivity in HSE06", "program": "dft", "known_error": "In our tests of r²SCAN on 200 measured infrared and Raman lines of 41 crystals, half of the frequencies were within 1.6% and nine in ten within 7%, soft ones worst, but no intensity was compared with a measurement; none of those tests was on a magnet."}, "notes": ["In our tests HSE06's electronic permittivity was 5% below the measured one in MnO, and 7 to 25% below PBEsol+U's in four oxides.", "By symmetry, the optical modes are 2A1g + 2B1g + B2g + 3Eg, seen in Raman spectra alone; 4A2u + 5Eu, seen in infrared spectra alone; and A2g + B1u, seen in neither.", "Only a few kinds of bond are examined in naming a mode's motion, so it may also stretch others.", "The magnetic order has less symmetry than the atoms, and the modes are averaged over its domains, so any splitting that it causes is left out.", "The lines are at their harmonic, transverse frequencies, and a negative one is imaginary. Stability away from Γ wasn't calculated. Intensities are areas, averaged over directions and for a mole of the formula as it's written. A relative one has the largest as 100, and is null where symmetry forbids the line. Brackets give the direction of the field that is absorbed. Only the main shares of the kinetic energy are given.", "The values leave out spin–orbit coupling.", "The remaining notes are on the crystal's structure and ground state.", "With spin–orbit coupling a gap in r²SCAN is usually too narrow, so it needn't be nearer the real one than the gap without.", "r²SCAN can choose the wrong magnetic order, or give one to a crystal that really has none."], "caution": "The crystal's structure or ground state is in some doubt; see the notes after the results.", "structure": {"cell": {"a": 5.769, "c": 8.93}, "sites": [["Ba", "4d", 0, 0.5, 0.25], ["Cu", "2a", 0, 0, 0], ["U", "2b", 0, 0, 0.5], ["O", "4e", 0, 0, 0.2733], ["O", "8h", 0.2421, 0.2421, 0]], "relaxed_in": "r²SCAN", "starting_structure": "a calculated one from the Materials Project"}, "values": {"infrared_active_lines": 9, "strongest_line_cm-1": null, "as_calculated_for_the_unstable_structure": {"strongest_line_cm-1": 560, "its_intensity_km_per_mol": 3966, "total_intensity_km_per_mol": 8257, "highest_polar_longitudinal_frequency_cm-1": 702, "lines": [{"frequency_cm-1": -56, "symmetry": "A2g", "relative_intensity": null, "raman_active": false, "kinetic_energy": "O 100%"}, {"frequency_cm-1": -45, "symmetry": "Eg", "relative_intensity": null, "raman_active": true, "kinetic_energy": "O 90%"}, {"frequency_cm-1": 80, "symmetry": "B1g", "relative_intensity": null, "raman_active": true, "kinetic_energy": "Ba 99%"}, {"frequency_cm-1": 89, "symmetry": "A2u (∥ c)", "relative_intensity": 8, "raman_active": false, "kinetic_energy": "Ba 58%, U 18%, O 18%"}, {"frequency_cm-1": 103, "symmetry": "Eu (⊥ c)", "relative_intensity": 9, "raman_active": false, "kinetic_energy": "Ba 59%, U 23%"}, {"frequency_cm-1": 113, "symmetry": "Eg", "relative_intensity": null, "raman_active": true, "kinetic_energy": "Ba 89%"}, {"frequency_cm-1": 139, "symmetry": "A2u (∥ c)", "relative_intensity": 3, "raman_active": false, "kinetic_energy": "Cu 79%, U 16%"}, {"frequency_cm-1": 197, "symmetry": "B1u", "relative_intensity": null, "raman_active": false, "kinetic_energy": "O 100%"}, {"frequency_cm-1": 226, "symmetry": "Eu (⊥ c)", "relative_intensity": 2, "raman_active": false, "kinetic_energy": "O 61%, Cu 31%"}, {"frequency_cm-1": 265, "symmetry": "Eu (⊥ c)", "relative_intensity": 2, "raman_active": false, "kinetic_energy": "O 43%, Cu 35%, U 22%"}, {"frequency_cm-1": 274, "symmetry": "A2u (∥ c)", "relative_intensity": 16, "raman_active": false, "kinetic_energy": "O 74%, U 20%"}, {"frequency_cm-1": 285, "symmetry": "Eu (⊥ c)", "relative_intensity": 36, "raman_active": false, "kinetic_energy": "O 77%, Cu 17%"}, {"frequency_cm-1": 313, "symmetry": "Eg", "relative_intensity": null, "raman_active": true, "kinetic_energy": "O 99%"}, {"frequency_cm-1": 358, "symmetry": "B1g", "relative_intensity": null, "raman_active": true, "kinetic_energy": "O 99%"}, {"frequency_cm-1": 381, "symmetry": "B2g", "relative_intensity": null, "raman_active": true, "kinetic_energy": "O 100%", "motion": "stretches U–O and Cu–O"}, {"frequency_cm-1": 440, "symmetry": "A1g", "relative_intensity": null, "raman_active": true, "kinetic_energy": "O 100%", "motion": "stretches U–O"}, {"frequency_cm-1": 560, "symmetry": "Eu (⊥ c)", "relative_intensity": 100, "raman_active": false, "kinetic_energy": "O 94%", "motion": "stretches U–O and Cu–O"}, {"frequency_cm-1": 569, "symmetry": "A2u (∥ c)", "relative_intensity": 33, "raman_active": false, "kinetic_energy": "O 89%", "motion": "stretches U–O"}, {"frequency_cm-1": 734, "symmetry": "A1g", "relative_intensity": null, "raman_active": true, "kinetic_energy": "O 100%", "motion": "stretches U–O and Cu–O"}]}}, "ground_state": {"method": "r²SCAN", "program": "dft", "energy_above_hull_meV_per_atom": 21, "magnetic_order": "antiferromagnetic"}, "notes_on_the_results": {"notes": ["No line or strength counts as a value, since the structure is unstable.", "The Born charges, as means over directions and each element's atoms, are 2.77 for Ba, 2.52 for Cu, 5.77 for U and −2.31 for O. A line's dipole needn't follow from the mean Born charges, since their principal values run from 1.92 to 2.82 for Cu and from −4.09 to −1.44 for O.", "An imaginary frequency means that in r²SCAN the crystal would distort along that vibration. Moving the atoms along the vibration at 56i cm⁻¹ would lower the space group to I4/m.", "The remaining notes are on the crystal's structure and ground state.", "Without a U, the gap in r²SCAN of a compound with moments on an open d shell can be several times too narrow."]}, "run_times": {"this_property": ["r²SCAN finite-difference Γ-point phonons with their ground state (20 atoms, 72 k-points, spin-polarised): 20 min on 16 vCPUs (Intel Xeon).", "r²SCAN single point with Berry-phase polarisation, 16 runs (20 atoms, 180 k-points, spin-polarised): 91 s to 6.4 min each on 16 vCPUs (Intel Xeon), summing to 52 min.", "HSE06 single point (20 atoms, 32 k-points, spin-polarised): 3.3 min on 16 vCPUs (Intel Xeon).", "HSE06 DFPT permittivity and Born charges with their ground state (20 atoms, 32 k-points, spin-polarised): 19 min on 32 vCPUs (Intel Xeon).", "Together these used 30 vCPU-hours."]}}